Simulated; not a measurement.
{"property": "how strain changes a hop's barrier", "host": "zinc-blende AlAs", "formula": "AlAs", "defect": "Be on a site of Al paired with a vacancy of Al", "symbol": "Be_Al–v_Al", "method": "Plane-wave PAW DFT, in a supercell of 256 sites with one k-point away from Γ, Gaussian smearing of 0.01 eV and no symmetry, at 0 K and without vibrations, dispersion or spin–orbit coupling. The starts are the lowest form and the highest saddle of the lowest path for long-range travel that a search with elastic bands had found in r²SCAN, without strain and with an older build. That path keeps the vacancy within 5.6 Å of the guest. r²SCAN relaxed the atoms to 0.005 eV/Å without strain, and to 0.01 at each strain of the series. The saddle, to twice those forces, came from a minimum-mode search that tested its curvature and order once but not its ends, and was mostly followed by relaxations across that mode and our own Newton steps along it. HSE06, PBEsol and DD-r²SCAN each moved the atoms again, without strain. Each method has its own lattice and elastic constants, and its cutoff's middle is 450 eV in r²SCAN, 390 eV in HSE06, 390 eV in PBEsol and 450 eV in DD-r²SCAN. DD-r²SCAN is a dielectric-dependent global hybrid on r²SCAN, whose 12.1% of exact exchange is the inverse of r²SCAN's optical permittivity. Each relaxed cell was searched for lower electronic states. A strained one starts from the unstrained structure and magnetic order, so another form may come lower under strain. Dipoles come from the stress less the perfect supercell's, averaged over the defect's own symmetry. Charged formation energies have Kumagai and Oba's correction, with r²SCAN's static permittivity and its slope in the strain. Their dipoles take the band edge's own slope, in place of the program's estimated offset. A barrier is a plain difference of energies.", "known_error": "This kind missed its check against measurements. The main methods missed five measured migration volumes, all small, by 93% of their mean size on average. Only one was in a host with a gap, germanium, where r²SCAN has the right sign but over twice the size. No saddle's anisotropy was checked. A migration volume can depend on the supercell's size, mostly in oxides and Ge. In r²SCAN a larger supercell changed 13 of 77 migration volumes by over 10% and 0.5 Å³, with a median of 19% among those. Ten of them were among the 32 in oxides, and two among the five in Ge.", "definitions": "Strain and stress are positive in tension. The conventional cell's a lies along x and its b in the plane of x and y, and tensors are listed as xx, yy, zz, yz, xz and xy. The elastic dipole is minus the formation energy's slope in the strain, with the atoms' chemical potentials fixed. The relaxation volume is that energy's slope in the pressure, where 1 Å³ is 6.24 meV/GPa. It's the crystal's change of volume at a fixed number of sites. An atom's listed neighbours are only its nearest, and may leave out bonds that are over about a tenth longer. So these volumes and the series leave out the new site that a vacancy's atom may take elsewhere, which its formation volume and enthalpy would include. A charged defect's values depend on where its electrons go, and have the Fermi level tied to the valence band's top unless they name the conduction band. Where a strain splits either edge, dipoles and slopes take its mean. The barrier is the saddle's energy over the lowest form's, which needn't lie beside it, and leaves out the defect's formation. The migration dipole is the saddle's less the mean over the lowest form's orientations, and a positive migration volume means that pressure raises the barrier. Under biaxial strain the crystal is a film on the named plane with a free face, and under uniaxial stress a bar along the named direction with free sides, both by linear elasticity. Slopes are for the printed orientation under each equivalent plane or direction. The series takes at each sign the one that lowers the energy most, as if the defect could turn, and does so for the form and the saddle separately, so it gives the easiest copy of this hop, which needn't be enough for long-range travel. The barrier's slopes hold only while a strain splits the lowest form's orientations by less than kT.", "notes": ["The guest and the vacancy have formal charges of one sign, so the pair may not stay together.", "At the charge -4: In the search this pair lay above its separated parts at every Fermi level, so it isn't bound, and would last only while they can't move.", "This charge needn't be the stable one at a given Fermi level.", "PBEsol has no value for the saddle, since an atom moved 0.67 Å from r²SCAN's structure.", "The test that the saddle is of first order didn't settle.", "In r²SCAN the correction for the charge's images gives +4 Å³ of the relaxation volume of the saddle, which is less sure for that.", "At a biaxial strain of +2% in r²SCAN, the saddle may have changed its form, as an atom moved 0.31 Å.", "The series has no value for the saddle at a biaxial strain of -2%, since the search left this saddle."], "host_crystal": {"space_group": "F-43m", "a_b_c_Å": {"r²SCAN": [5.679, 5.679, 5.679], "HSE06": [5.683, 5.683, 5.683], "PBEsol": [5.674, 5.674, 5.674], "DD-r²SCAN": [5.668, 5.668, 5.668]}, "volume_per_atom_Å3": {"r²SCAN": 22.89, "HSE06": 22.94, "PBEsol": 22.84, "DD-r²SCAN": 22.76}, "bulk_modulus_GPa": {"r²SCAN": 76, "HSE06": 76, "PBEsol": 72, "DD-r²SCAN": 78}, "elastic_constants_in_r²SCAN_GPa": {"C11": 116, "C12": 55, "C44": 58}, "band_gap_eV": {"r²SCAN": 1.81, "HSE06": 2.09, "PBEsol": 1.34, "DD-r²SCAN": 2.34}, "gap_under_pressure_meV_per_GPa": {"r²SCAN": -19.6, "HSE06": -21.4, "PBEsol": -23.3, "DD-r²SCAN": -18.2}}, "lowest_form": {"charge": -4, "net_spin_μB": 0, "structure_in_r²SCAN": {"point_group_within_0.04_Å": "m", "in_words": "One Be has 4 As at 2.25 to 2.34 Å, and lies on a site of Al, which in the perfect crystal has 4 neighbours at a mean 2.46 Å. A site of Al, which in the perfect crystal has 4 neighbours at a mean 2.46 Å, is empty, with 4 As at 2.24 to 2.36 Å from its middle.", "nearest_atoms_Å": ["Be 1.40 -1.40 0.04", "As -2.69 2.69 1.25", "As 0.03 -0.03 1.18", "As -2.69 0.10 -1.33", "As -0.10 2.69 -1.33", "As 2.78 -2.78 1.30", "As 2.75 -0.10 -1.37", "As 0.10 -2.75 -1.37"]}, "Bader_charges_and_volumes_in_r²SCAN": "Be +1.57 e and 2.8 Å³; the perfect host's Al +2.11 e and 7.2 Å³; the perfect host's As -2.11 e and 38.6 Å³", "elastic_dipole_eV": {"r²SCAN": [-7.2, -7.2, -7.4, -0.2, 0.2, -0.2], "HSE06": [-7.9, -7.9, -8.1, -0.2, 0.2, -0.2], "PBEsol": [-10.2, -10.2, -10.4, -0.2, 0.2, -0.2], "DD-r²SCAN": [-7.0, -7.0, -7.2, -0.2, 0.2, -0.2]}, "relaxation_volume_Å3": {"r²SCAN": -15.4, "HSE06": -16.9, "PBEsol": -22.8, "DD-r²SCAN": -14.4}, "relaxation_volume_with_the_Fermi_level_at_the_conduction_band_Å3": {"r²SCAN": -2.8, "HSE06": -3.2, "PBEsol": -7.9, "DD-r²SCAN": -2.8}}, "saddle": {"charge": -4, "net_spin_μB": 0, "structure_in_r²SCAN": {"point_group_within_0.04_Å": "m", "in_words": "One Be lies between the sites, with 1 As at 2.10 Å and 2 As at 2.39 Å. A site of Al, which in the perfect crystal has 4 neighbours at a mean 2.46 Å, is empty, with 4 As at 2.22 to 2.51 Å from its middle. A second has the same distances.", "nearest_atoms_Å": ["Be -0.31 -0.30 -0.33", "As 0.12 0.12 1.68", "As -2.55 2.84 1.46", "As 2.84 -2.55 1.46", "As 2.82 0.08 -1.18", "As 0.08 2.82 -1.18", "As 0.09 -2.50 -1.21", "As -2.50 0.09 -1.21"]}, "Bader_charges_and_volumes_in_r²SCAN": "Be +1.59 e and 3.4 Å³", "elastic_dipole_eV": {"r²SCAN": [-7.2, -7.2, -2.4, -1.4, -1.4, 2.2], "HSE06": [-8.7, -8.7, -3.4, -1.1, -1.1, 2.0], "DD-r²SCAN": [-7.0, -7.0, -2.2, -1.4, -1.4, 2.2]}, "relaxation_volume_Å3": {"r²SCAN": -11.9, "HSE06": -14.7, "DD-r²SCAN": -11.0}, "relaxation_volume_with_the_Fermi_level_at_the_conduction_band_Å3": {"r²SCAN": 0.7, "HSE06": -1.0, "DD-r²SCAN": 0.6}}, "hop": {"largest_moves_between_its_ends": "Be by (-2.8, 2.8, 0.0) Å", "barrier_eV": {"r²SCAN": 1.85, "HSE06": 1.9, "DD-r²SCAN": 1.89}, "migration_dipole_eV": {"r²SCAN": [0.1, 0.1, 4.8, -1.4, -1.4, 2.2], "HSE06": [-0.7, -0.7, 4.6, -1.1, -1.1, 2.0], "DD-r²SCAN": [0.1, 0.1, 4.9, -1.4, -1.4, 2.2]}, "migration_volume_Å3": {"r²SCAN": 3.5, "HSE06": 2.2, "DD-r²SCAN": 3.4}, "slopes_of_the_barrier": {"meV_per_%_of_biaxial_strain": {"(0 0 1)": {"r²SCAN": 44, "HSE06": 59, "DD-r²SCAN": 45}, "(0 1 0), (1 0 0)": {"r²SCAN": -48, "HSE06": -46, "DD-r²SCAN": -49}}, "meV_per_%_of_strain_under_uniaxial_stress": {"[1 1 0]": {"r²SCAN": -1, "HSE06": 8, "DD-r²SCAN": 0}, "[1 -1 0]": {"r²SCAN": 44, "HSE06": 49, "DD-r²SCAN": 45}, "[1 0 -1], [0 1 -1]": {"r²SCAN": -38, "HSE06": -34, "DD-r²SCAN": -38}, "[0 1 1], [1 0 1]": {"r²SCAN": -10, "HSE06": -11, "DD-r²SCAN": -10}}}, "classical_rates_with_an_assumed_prefactor_of_1e13_per_s": {"at_400_°C": {"log10_of_hops_per_s": {"r²SCAN": -0.9, "HSE06": -1.2, "DD-r²SCAN": -1.1}, "factor_at_1_GPa_of_pressure": {"r²SCAN": 0.68, "HSE06": 0.79, "DD-r²SCAN": 0.69}, "range_of_the_methods_in_decades": 0.4}}}, "agreement_of_the_methods": "Each of the defect's volumes and slopes has 3 to 4 methods. Of the 11 that aren't close to zero, they differ on the sign of 2 (the volume of the saddle at the conduction band and the uniaxial slope for the barrier on [1 1 0]), and their range is a median 25% of the largest size.", "series_in_r²SCAN": {"hydrostatic_pressure": {"volume_change_%": [-1.5, 0.0, 1.5], "pressure_GPa": [1.17, 0.0, -1.1], "lowest_form": {"mean_distance_from_Be_to_its_4_nearest_As_Å": [2.299, 2.314, 2.329], "mean_distance_from_an_empty_site_of_Al_to_its_neighbours_Å": [2.234, 2.27, 2.306]}, "saddle": {"mean_distance_from_Be_to_its_1_nearest_As_Å": [2.096, 2.099, 2.104], "mean_distance_from_an_empty_site_of_Al_to_its_neighbours_Å": [2.309, 2.342, 2.374]}, "barrier_eV": [1.871, 1.85, 1.822]}, "biaxial_strain_on_(0 0 1)_unless_another_is_named": {"strain_%": [-2.0, -1.0, 0.0, 1.0, 2.0], "stress_GPa": [-2.55, -1.23, 0.0, 1.15, 2.24], "volume_change_per_unit_strain": 1.05, "lowest_form": {"plane": ["(0 1 0)", "(0 1 0)", null, "(0 0 1)", "(0 0 1)"], "mean_distance_from_Be_to_its_4_nearest_As_Å": [2.293, 2.303, 2.314, 2.323, 2.331], "mean_distance_from_an_empty_site_of_Al_to_its_neighbours_Å": [2.224, 2.246, 2.27, 2.297, 2.325]}, "saddle": {"plane": [null, "(0 0 1)", null, "(0 1 0)", "(0 1 0)"], "mean_distance_from_Be_to_its_1_nearest_As_Å": [null, 2.113, 2.099, 2.115, 2.124], "mean_distance_from_an_empty_site_of_Al_to_its_neighbours_Å": [null, 2.311, 2.342, 2.366, 2.389]}, "barrier_eV": [null, 1.795, 1.85, 1.792, 1.726]}, "uniaxial_stress_along_[1 1 0]_unless_another_is_named": {"strain_%": [-1.0, 0.0, 1.0], "stress_GPa": [-1.2, 0.0, 1.15], "volume_change_per_unit_strain": 0.52, "lowest_form": {"direction": ["[1 0 -1]", null, "[1 -1 0]"], "mean_distance_from_Be_to_its_4_nearest_As_Å": [2.309, 2.314, 2.317], "mean_distance_from_an_empty_site_of_Al_to_its_neighbours_Å": [2.258, 2.27, 2.284]}, "saddle": {"direction": ["[1 -1 0]", null, "[1 0 -1]"], "mean_distance_from_Be_to_its_1_nearest_As_Å": [2.104, 2.099, 2.106], "mean_distance_from_an_empty_site_of_Al_to_its_neighbours_Å": [2.33, 2.342, 2.357]}, "barrier_eV": [1.808, 1.85, 1.808]}}, "run_times": ["r²SCAN relaxation and search for lower states of the perfect supercell, in the DFT code (256 atoms): 180 s on 32 vCPUs (AMD EPYC).", "r²SCAN relaxation and search for lower states, in the DFT code (255 atoms): 709 s on 32 vCPUs (AMD EPYC 9755).", "r²SCAN relaxations and searches for lower states under strain of the perfect supercell, in the DFT code, 5 runs (256 atoms): 357 to 1,077 s each on 32 vCPUs (AMD EPYC).", "r²SCAN relaxations and searches for lower states under strain, in the DFT code (255 atoms): 2,738 s on 32 vCPUs (Intel Xeon 6975P-C).", "r²SCAN saddle search and search for lower states, in the DFT code (255 atoms): 2,558 s on 32 vCPUs (AMD EPYC 9755).", "r²SCAN saddle searches and searches for lower states under strain, in the DFT code (255 atoms): 9,181 s on 32 vCPUs (Intel Xeon 6975P-C).", "HSE06 relaxation and search for lower states of the perfect supercell, in the DFT code (256 atoms): 62 s on one H200.", "HSE06 relaxation and search for lower states, in the DFT code (255 atoms): 71 s on one H100.", "HSE06 saddle search and search for lower states, in the DFT code (255 atoms): 199 s on one H100.", "PBEsol relaxation and search for lower states of the perfect supercell, in the DFT code (256 atoms): 256 s on 16 vCPUs (AMD EPYC).", "PBEsol relaxation and search for lower states, in the DFT code (255 atoms): 398 s on 16 vCPUs (Intel Xeon 6975P-C).", "PBEsol saddle search and search for lower states, in the DFT code (255 atoms): 2,340 s on 16 vCPUs (Intel Xeon 6975P-C).", "DD-r²SCAN relaxation and search for lower states of the perfect supercell, in the DFT code (256 atoms): 93 s on one H100.", "DD-r²SCAN relaxation and search for lower states, in the DFT code (255 atoms): 95 s on one H100.", "DD-r²SCAN saddle search and search for lower states, in the DFT code (255 atoms): 94 s on one H100."]}